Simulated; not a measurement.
{"formula": "LiRaSb", "space_group": "P6_3/mmc", "property": "refractive index and optical absorption", "method": {"name": "r²SCAN+rVV10 by independent particles, moved to HSE06's gap, without excitons, local fields, phonons or spin–orbit coupling", "program": "dft", "known_error": "In our tests on 54 crystals with direct gaps over 1.2 eV, it missed the refractive index measured below the gap by 3% on average, while Abbe numbers were about a quarter too high, and absorption near the edge was often only half the measured."}, "notes": ["If p, d or f levels of Sb form a band edge, spin–orbit coupling mixes them, which can shrink the spread between polarisations.", "The onsets share the error of HSE06's gap. In our tests on 150 semiconductors to which it gave 1 to 4 eV, HSE06 missed the measured gap by 0.3 eV on average, and was up to about 1 eV too narrow in ionic ones.", "The remaining notes are on the crystal's structure and ground state.", "Nearly all the compounds of Ra from which the hull is built are copies of like elements' compounds, so a missing competing phase is likelier than usual.", "The gap in r²SCAN+rVV10 is typically 20 to 30% too narrow, by our tests.", "With spin–orbit coupling a gap in r²SCAN+rVV10 is usually too narrow, so it needn't be nearer the real one than the gap without."], "caution": "Some of these results are doubtful; see the notes after them.", "values": {"refractive_index_at_long_wavelengths": 2.91, "electronic_permittivity": 8.49, "refractive_index_at_589_nm": 3.89, "refractive_index_at_589_nm_by_polarisation": {"across c": 3.97, "along c": 3.72}, "birefringence_at_long_wavelengths": 0.172, "birefringence_at_589_nm": 0.246, "abbe_number": null, "onset_of_direct_absorption_at_1_per_μm_eV": 1.43, "onset_above_band_gap_eV": 0.06, "onset_of_direct_absorption_at_10_per_μm_eV": 2.03, "direct_absorption_at_589_nm_per_μm": 14, "efficiency_of_an_ideal_solar_cell_0.5_μm_thick_by_direct_absorption_percent": 30.7}, "structure": {"cell": {"a": 4.97, "c": 9.514}, "sites": [["Li", "2c", "1/3", "2/3", 0.25], ["Ra", "2a", 0, 0, 0], ["Sb", "2d", "1/3", "2/3", 0.75]], "relaxed_in": "r²SCAN+rVV10", "starting_structure": "a guess, made by putting other elements into another crystal's structure, with its cell estimated from like compounds, by learned potentials and a fit to DFT's volumes"}, "ground_state": {"method": "r²SCAN+rVV10", "program": "dft", "energy_above_hull_meV_per_atom": 0, "magnetic_order": "none"}, "notes_on_the_results": {"notes": ["Every transition is moved up by 0.16 eV, which makes the least direct gap 1.37 eV, as in HSE06. That is also its band gap.", "The transition across r²SCAN+rVV10's least direct gap, at Γ, is allowed: its Kane energy 2|p|²/m is 4.67 eV, as a mean over polarisations (0.78 across c and 12 along c). That is summed over the 3 transitions within about 0.03 eV of the lowest.", "Some polarisation reaches 1 per μm at 1.40 eV, and at 1.94 eV all of them do, a spread of 0.54 eV. By axis, it is first reached at 1.94 eV across c and 1.40 eV along c.", "Up to 8 eV, the mean ε₂, smoothed by 0.1 eV, has peaks of 12 at 2.8 eV, 11 at 3.9 eV and 9.4 at 5.3 eV.", "Light of 589 nm lies above the direct gap, so the index there is the real part of a complex one, which we haven't tested and which can change fast with the wavelength. The mean index rises by 0.1877 from 656 to 486 nm, for an Abbe number of 15.4, which doesn't count, since the crystal absorbs at or near those wavelengths.", "Sunlight (AM1.5G) offers 34.1 mA/cm² above the band gap of 1.37 eV, of which a film 500 nm thick on a mirror, with no reflection at its front, absorbs 31.1. With only the radiative loss of a perfect absorber with that gap, a film's efficiency would be 30.7%.", "Spin–orbit coupling, which is left out, narrows the least direct gap by 0.23 eV, and may move the onsets by as much."]}, "run_times": {"this_property": ["HSE06 single point with band energies (6 atoms, 108 k-points, bands at 4 k-points): 20 s on 16 vCPUs (Intel Xeon).", "r²SCAN+rVV10 single point with independent-particle optics, 2 runs (6 atoms, 108 k-points): 8 s (1 k-point for the optics, 21 empty bands) and 1.8 min (46 empty bands, k·p interpolation between the k-points) on 4 vCPUs (AMD EPYC).", "Together these used 13 vCPU-minutes."]}}